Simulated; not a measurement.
{"formula": "Hf3O3N2", "space_group": "Cmcm", "property": "band gap under pressure", "method": {"name": "r²SCAN, from cells of slightly less and more volume with the shape and atoms relaxed, at 0 K", "program": "dft", "known_error": "In our tests of r²SCAN on nine mostly stiff crystals without moments, the gap's dE/d ln V was on average 1.0 eV from the measured one and its dE/dP 7 meV per GPa, though a soft crystal's error per GPa can be many times that."}, "notes": ["The slopes leave out spin–orbit coupling, which can change them.", "The remaining notes are on the crystal's structure and ground state.", "The gap in r²SCAN is typically 20 to 30% too narrow, by our tests."], "caution": "The crystal's structure or ground state is in some doubt; see the notes after the results.", "structure": {"cell": {"a": 4.031, "b": 10.51, "c": 10.535}, "sites": [["Hf", "4c", 0, 0.1918, 0.25], ["Hf", "8f", 0, 0.1438, 0.5571], ["O", "4c", 0, 0.7519, 0.25], ["O", "8f", 0, 0.0436, 0.116], ["N", "8f", 0, 0.3008, 0.0789]], "relaxed_in": "r²SCAN", "starting_structure": "a calculated one from the Materials Project"}, "values": {"gap_slope_with_pressure_meV_per_GPa": 6.6, "gap_slope_with_log_volume_eV": -1.28, "least_direct_gap_slope_with_log_volume_eV": -1.41, "hydrostatic_bulk_modulus_GPa": 194}, "ground_state": {"method": "r²SCAN", "program": "dft", "energy_above_hull_meV_per_atom": 25, "band_gap_eV": 3.73, "band_gap_with_spin_orbit_eV": 3.73, "magnetic_order": "none"}, "notes_on_the_results": {"notes": ["With 2% less and more volume (steps of 0.02 in ln V), and the shape and atoms relaxed, the pressure changes by +4.04 and −3.71 GPa, which is a bulk modulus of 194 GPa. Each 1% of volume changes a by 0.26%, b by 0.36% and c by 0.38%.", "The r²SCAN gap changes by +26 meV when squeezed and by −25 meV when stretched, so dE/d ln V is −1.28 eV and dE/dP is 6.6 meV per GPa.", "The least direct gap changes by +29 meV when squeezed and by −27 meV when stretched, so its dE/d ln V is −1.41 eV and its dE/dP is 7.3 meV per GPa.", "The remaining notes are on the crystal's structure and ground state.", "The crystal lies 25 meV per atom above another structure of this formula, one from our own calculations in space group Cmc2_1."]}, "run_times": {"this_property": ["r²SCAN relaxation in a fixed cell, 6 runs (16 atoms, 180 k-points): from 13 s (2 steps) to 35 s (6 steps) on 16 vCPUs (AMD EPYC), summing to 2.2 min.", "r²SCAN single point with band energies, 3 runs (16 atoms, 48 k-points, bands at 31 k-points): 18 to 19 s each on 4 vCPUs (AMD EPYC), summing to 56 s.", "Together these used 39 vCPU-minutes."]}}